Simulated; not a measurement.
{"formula": "Mg4Zr3", "space_group": "I4/mmm", "property": "optical response and colour of a metal", "method": {"name": "r²SCAN", "program": "dft", "known_error": "In our tests on 21 metals, its reflectance near 633 nm missed the measured one by 4 percentage points in the median, but by 19 to 28 in copper, TiN and AuAl₂, and in an earlier test by 38 in VN."}, "notes": ["The spectrum is that of independent particles, without local fields or spin–orbit coupling. The free electrons' damping isn't calculated, but taken as 0.1 eV. The transitions between bands are smeared by 0.1 eV, and their lifetimes, which would smooth peaks and dips, are left out.", "A reflectance is a flat surface's at normal incidence, and the colour is that of its mirror reflection in daylight. They and ε are means over polarisations. The film is free-standing and has that mean ε, and the sunlight is AM1.5G. The sphere is far smaller than the wavelength, and a value for a range is a mean over photon energy. The dip is the lowest clear local minimum from 390 to 750 nm, and its place is only rough.", "These are the figures of the magnetic order that is given, and can change much with that order. The plasma energy and colour can be far off if the moments are false.", "The lowest plasmon is taken as the first energy at which ε₁ rises through zero with an ε₂ under 2, or under 5 if that zero is sharp. The strongest peak of energy loss can lie far higher. Over 8 eV ε₁ often grazes zero, so the plasmon can be many eV wide, and another zero could have counted. Its energy hasn't been tested against measurement.", "The remaining notes are on the crystal's structure and ground state.", "r²SCAN can give a metal moments that are too large, or that the real one lacks, and can choose the wrong order."], "caution": "The crystal's structure or ground state is in some doubt; see the notes after the results.", "values": {"unscreened_plasma_energy_of_free_electrons_eV": 3.77, "least_unscreened_plasma_energy_over_polarisations_eV": 2.0, "polarisation_of_plasmon_and_onset": "across c", "lowest_plasmon_eV": 12.73, "interband_onset_eV": null, "reflectance_percent": {"450 nm": 56, "550 nm": 59, "633 nm": 59, "650 nm": 59}, "permittivity_at_633_nm": {"ε1": -3.7, "ε2": 24}, "dip_in_reflectance": {"wavelength_nm": 480, "reflectance_percent": 54}, "interband_ε2": {"0.5 eV": 38, "0.75 eV": 45, "1 eV": 43, "1.25 eV": 35, "1.5 eV": 30, "2 eV": 23, "3 eV": 19, "5 eV": 3.6}, "plasmonic_quality_−ε1/ε2_at_633_nm": 0.15, "colour_CIELAB": {"L*": 81, "a*": 2, "b*": 2, "C*": 3}, "sunlight_absorbed_by_an_opaque_piece_percent": 39, "daylight_through_a_10_nm_film_percent": 21, "width_of_hyperbolic_range_eV": 0.0, "absorption_of_a_small_sphere_in_water_um2_per_um3": {"400 to 700 nm": 13, "700 to 1350 nm": 4.4}, "mean_interband_ε2_from_800_to_2500_nm": 39}, "structure": {"cell": {"a": 3.162, "c": 31.581}, "sites": [["Mg", "4e", 0, 0, 0.14], ["Mg", "4e", 0, 0, 0.4293], ["Zr", "2a", 0, 0, 0], ["Zr", "4e", 0, 0, 0.2856]], "relaxed_in": "r²SCAN", "starting_structure": "a calculated one from the Alexandria database"}, "ground_state": {"method": "r²SCAN", "program": "dft", "energy_above_hull_meV_per_atom": 11, "magnetic_order": "ferromagnetic", "kind_of_order_is_decided_in_this_method": false}, "notes_on_the_results": {"notes": ["The DFT code chose how many empty bands to sum for the spectrum, and its ε₁ includes the higher ones' part at each photon energy. The spectrum's run starts from the saved density of an earlier SCF, which was checked to have the ground state's energy and moments. That SCF may have taken several tries, with other starts or solvers. Those count in the run's time, but not in its input, iterations or warnings.", "The free electrons' plasma energy is 3.77 eV (4.4 across c and 2.0 along c). The plasmon is given for light polarised across c, where the crystal conducts best. With the transitions between bands, the lowest plasmon lies at 12.73 eV, where that polarisation's ε₁ rises through zero and ε₂, with the free electrons' part, is 0.45.", "Up to 8 eV, the mean ε₂ of the transitions between bands has a local peak of 45 at 0.8 eV. For light polarised across c, the ε₂ of the transitions between bands is already over 1 at 0.3 eV, the lowest energy that is looked at, so no onset is given. A clear window, in which it stays under 1 just above the plasmon, is looked for only where the plasmon lies under 5 eV.", "At 633 nm, depending on the polarisation, it reflects 58% across c and 62% along c, a contrast of 5 points by the unrounded values.", "The absorption of a small sphere of it in water has no strong, clear peak between 0.5 and 5 eV, but rises to 130 μm² per μm³ by 5 eV. The sphere's plasmon needs ε₁ near −3.5 and a small ε₂.", "From 0.41 eV to 1.66 eV, ε₁ is negative for one polarisation and positive for another. But to count as hyperbolic it has to be larger in size than ε₂ in both, and no such range is 0.05 eV wide. Within that stretch it comes nearest at 0.51 eV, where ε is −31 + 55i across c and 21 + 36i along c.", "ε₁ only grazes zero at the plasmon of 12.73 eV, so a small change in ε₁ would remove that crossing. At energies just above the plasmon it stays under 0.01, and it turns negative again at 12.89 eV. Its widest positive stretch after that is from 13.64 eV to the spectrum's end, at 24.00 eV.", "The remaining notes are on the crystal's structure and ground state.", "The magnetic order is undecided, since the lowest states are too close to rank with confidence."]}, "run_times": {"this_property": ["r²SCAN single point with independent-particle optics (7 atoms, 576 k-points, k·p interpolation between the k-points, spin-polarised): 15 min on 16 vCPUs (Intel Xeon)."]}}